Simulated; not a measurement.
{"formula": "Sr4Fe3ReO12", "space_group": "Im-3m", "property": "refractive index and optical absorption", "method": {"name": "r²SCAN+U by independent particles, moved to HSE06's gap, without excitons, local fields, phonons or spin–orbit coupling", "program": "dft", "known_error": "We have no test on magnets, and in our tests on 54 other crystals with direct gaps over 1.2 eV, it missed the refractive index measured below the gap by 3% on average."}, "notes": ["Spin–orbit coupling, which is left out, narrows the band gap by an estimated 0.14 eV, and may move the onsets by as much.", "The onsets share the error of HSE06's gap. In our tests on 44 magnetic insulators of 3d metals, HSE06 missed the measured gap, mostly an edge of absorption, by 0.7 eV on average, and was usually too wide.", "The remaining notes are on the crystal's structure and ground state.", "In our tests on oxides, the gap in r²SCAN with a U missed measured ones by 0.5 eV on average, and was about as often too wide as too narrow.", "With spin–orbit coupling a gap in r²SCAN+U is usually too narrow, so it needn't be nearer the real one than the gap without.", "r²SCAN+U can choose the wrong magnetic order, or give one to a crystal that really has none."], "caution": "Some of these results are doubtful; see the notes after them.", "values": {"refractive_index_at_long_wavelengths": 2.39, "electronic_permittivity": 5.73, "refractive_index_at_589_nm": 2.56, "abbe_number": null, "onset_of_direct_absorption_at_1_per_μm_eV": 1.57, "onset_above_band_gap_eV": 0.11, "onset_of_direct_absorption_at_10_per_μm_eV": 2.93, "direct_absorption_at_589_nm_per_μm": 6.0, "efficiency_of_an_ideal_solar_cell_0.5_μm_thick_by_direct_absorption_percent": 27.7}, "structure": {"cell": {"a": 7.89}, "sites": [["Sr", "8c", 0.25, 0.25, 0.25], ["Fe", "6b", 0, 0.5, 0.5], ["Re", "2a", 0, 0, 0], ["O", "12d", 0.25, 0, 0.5], ["O", "12e", 0.2357, 0, 0]], "relaxed_in": "r²SCAN+U (U = 2.5 eV on Fe)", "starting_structure": "a calculated one from the Materials Project"}, "ground_state": {"method": "r²SCAN+U", "program": "dft", "energy_above_hull_meV_per_atom": 13, "magnetic_order": "antiferromagnetic"}, "notes_on_the_results": {"notes": ["Every transition is moved up by 0.82 eV, which makes the least direct gap 1.56 eV, as in HSE06. The band gap in HSE06 is 1.46 eV, and without phonons nothing is absorbed between the two. The calculated cell, of 40 atoms, is nearly 8 copies of a smaller one, whose bands it folds together, so the least direct gap here may be an indirect gap of that smaller cell.", "The transition across r²SCAN+U's least direct gap is weak: its Kane energy 2|p|²/m is 0.12 eV, as a mean over polarisations. Several states lie at each end, and the Kane energy is summed over those at one end. The first transition at that point whose mean Kane energy is 1 eV or more lies 1.71 eV higher.", "Up to 9 eV, the mean ε₂, smoothed by 0.1 eV, has peaks of 1.2 at 2.1 eV, 7.1 at 3.3 eV and 9.4 at 5.2 eV.", "Light of 589 nm lies above the direct gap, so the index there is the real part of a complex one, which we haven't tested and which can change fast with the wavelength. The index rises by 0.1337 from 656 to 486 nm, for an Abbe number of 11.6, which doesn't count, since the crystal absorbs at or near those wavelengths.", "Sunlight (AM1.5G) offers 30.4 mA/cm² above the band gap of 1.46 eV, of which a film 500 nm thick on a mirror, with no reflection at its front, absorbs 26.0 by direct transitions. With only the radiative loss of a perfect absorber with that gap, a film's efficiency would be 27.7%. That is as uncertain as the absorption near the edge.", "The shift exceeds the gap that it corrects, so the strength of the absorption near the edge is uncertain. Where that absorption is strong, the index is uncertain too, even at long wavelengths. In a magnet one shift for all transitions is crude, and those within an ion's own shell, which colour many such crystals, are missing. If p, d or f levels of Re form a band edge, spin–orbit coupling mixes them, which can brighten a weak or forbidden transition, though not one that parity forbids.", "The remaining notes are on the crystal's structure and ground state.", "The ground state's band edges weren't searched for again with spin–orbit coupling, so its gap with that may be too wide."]}, "run_times": {"this_property": ["HSE06 single point with band energies (40 atoms, 3×3×3 k-mesh, bands at 3 k-points, spin-polarised): 85 s on 32 vCPUs (Intel Xeon).", "r²SCAN+U single point with independent-particle optics (40 atoms, 5×5×5 k-mesh, 365 bands, k·p interpolation between the k-points, spin-polarised): 82 s on 16 vCPUs (Intel Xeon).", "r²SCAN+U single point with independent-particle optics (40 atoms, 5×5×5 k-mesh, 1 k-point for the optics, 130 empty bands, spin-polarised): 34 s on 16 vCPUs (Intel Xeon).", "Together these used 76 vCPU-minutes."]}}